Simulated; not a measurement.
{"step": "Ni(CH2CHCH2)2* → Ni(CH2CHCH2)(CH2CCH2)* + H*", "covered_by": "N(CH3)2*, 3 in the cell, or 2.9 a nm²", "face": "δ-Ni₂Si(100)", "about": "Part of a network of reactions for the thermal atomic layer deposition of Ni2Si on itself. The slab was cut from the crystal at rev-vdW-DF2's lattice (a = 5.016, b = 3.715, c = 7.040 Å), and is 6.9 Å thick, with its lowest 44% of atoms held and Ni outermost. In rev-vdW-DF2 it had the lowest surface energy, by only 1 to 3%, of 57 endings of 9 low-index faces that aren't polar, each in its smallest cell, at chemical potentials midway between those of the film's equilibria with its two neighbouring solids. In rev-vdW-DF2's tests of this slab with Cl, CO and an adatom, a finer k-mesh than the energies' moved an energy of adsorption by up to 0.007 eV (0.5%), a wider cell (where the site was the same) by 0.009 eV (0.7%), and more held layers by 0.07 eV (5.0%), where the percentages are of those energies' mean size. The film is taken to be this form of the crystal, though it may grow in another, or be amorphous.", "method": "Plane-wave PAW DFT in our DFT code. rev-vdW-DF2 made the structures and vibrations, from starts that learned potentials proposed, and r²SCAN+rVV10, optB88-vdW and RPBE are single points on those structures. optB88-vdW is close kin to rev-vdW-DF2, so their agreement shows little. RPBE has no dispersion, so it binds large fragments too weakly, to the slab and to each other. A star marks what is adsorbed. Energies are electronic, with no zero-point energy unless they say so. PET-MAD ran with D3 dispersion. The slab is Ni48Si24, with its lowest 32 atoms held, in a cell of 1.05 nm² by 25 Å, with a dipole correction. Its k-mesh is 2×2 shifted for structures and 3×3 for energies, which are extrapolated from a Gaussian smearing of 0.2 eV. Each energy had a search for lower electronic states. rev-vdW-DF2's also tested for a magnet, and the other methods have spin only where it found one. In a bond or a structure the slab's atoms are marked (s) and the layer's (l), and z is from the slab's highest atom under the layer alone. Atoms count as bonded within 1.22 times the sum of their covalent radii plus 0.1 Å, and hollows of different stacking aren't told apart. Wavenumbers are with the slab held still, so by the reduced mass the stretch of a bond to one of its atoms is too low, by up to about half where that atom is much the lighter. The layer is held still too, so the stretch of a heavy atom's bond to one of its light atoms can be several times too low. The layer's copies are spectators, and whatever the equation names is added to them. Every structure has that same count, which stay whole on the slab but are arranged anew, and its energy is taken against the layer alone, as its own search arranged it, which needn't be the lowest way. What is added can squeeze the spectators into the rest of a small cell, which can cost more than on a wide face at this coverage. Only a metal atom that is added, bare or in a complex, may bond to spectators, and not if one of its ligands is their like. Any other bond to one counts as another species, and so as another step. Whether such a layer would form, or last at a process's temperature, isn't tested here. Each reactant and product is at its lowest found, in a cell of its own with the whole layer. But Ni(CH2CHCH2)2* was sought by landing the free molecule, so a lower form may lie behind a barrier. A path may pass through such a form, and the values still count from the given one.", "the_layer_alone_in_rev-vdW-DF2": {"copies_by_their_bonds": {"N to 1 Ni and 1 Si": 3}, "it_rebuilds_the_face": "It moves atoms of the slab by up to about 0.8 Å."}, "search": "The learned potential PET-MAD began 18 scans and 40 guesses with the bonds half made, tried tops in 64 further arrangements of the spectators, and refined the lowest. A further search put DFT's top on the clean face among the spectators. DFT tried only the lowest few paths, and a lower one may exist. Moves between sites, of the spectators too, are taken to be faster than the step.", "known_errors": ["Against 15 barriers of small molecules on Ru, Rh, Ir and NiAl, derived from measurements (three are those of functionals that match molecular beams, one of them RPBE), the mean absolute error was 0.41 eV (46% of the mean size) in rev-vdW-DF2, 0.50 (55%) in r²SCAN+rVV10, 0.35 (39%) in optB88-vdW and 0.16 (18%) in RPBE. On average rev-vdW-DF2 put the 7 from the gas 0.56 eV (77%) too low, the 5 splittings on the surface 0.29 eV (31%) too low and the 3 recombinations 0.28 eV (22%) too high. In rev-vdW-DF2, 29 differences between them of over 0.2 eV (0.87 on average) were 58% off, and 86% had the right sign. So rev-vdW-DF2 missed our pass mark (0.2 eV and 25%, with differences under 50% off and 85% right in sign). RPBE met it. Trends between faces are barely tested. No measured case had a halogen, a precursor or a large ligand, or was on Mo or a silicide.", "In all 26 whole reactions that were checked against tabulated enthalpies (of metal halides, carbonyls and RuO₄), all four methods put the way from the gaseous precursor to the film too far uphill, by a mean 1.6 to 1.9 eV a molecule (47% to 57% of the mean size). Their spread doesn't show this error, and how it's shared among the steps is unknown.", "That check is of clean faces. Among spectators only two values were checked, water's binding among O on Ru and CO's barrier to burning among O on Rh (with 0.44 of a layer, against the measured 0.5), and the mean absolute error was 0.18 eV (20% of the mean size) in rev-vdW-DF2, 0.33 (37%) in r²SCAN+rVV10, 0.18 (21%) in optB88-vdW and 0.27 (30%) in RPBE. These are too few for a pass.", "A lower arrangement may exist. A fragment that is no step's reactant has seldom had such a start.", "Of 161 random states and tops on covered faces, a search twice as long from another seed found one lower by over 0.1 eV for 29 (18%), by 1.12 eV at most, and only a higher one for 25. It found one for 1 of the 2 that had none.", "In 14 random cases with no spin in the narrower cells, VASP's r²SCAN+rVV10 gave the saddles' heights over their two ends within 0.008 eV of this program's on average (1.0% of their mean size), and 0.04 eV at worst."], "outcome": "The top is a saddle that was converged on DFT's forces, with a negative curvature along its mode. DFT relaxations from its two sides gave the structures before and after it. Those could stop at 0.05 eV/Å, so either may be a shelf and no true minimum.", "top_above_the_reactants_eV": {"covered": {"rev-vdW-DF2": 0.88, "r²SCAN+rVV10": 0.75, "optB88-vdW": 0.99, "RPBE": 0.95, "range": "0.24 eV, 27% of their mean size (0.24 eV without RPBE)"}, "clean": {"rev-vdW-DF2": 0.98, "r²SCAN+rVV10": 0.97, "optB88-vdW": 1.05, "RPBE": 1.13}}, "top_above_the_free_molecule_eV": {"covered": {"rev-vdW-DF2": -0.6, "r²SCAN+rVV10": -1.02, "optB88-vdW": -0.39, "RPBE": 1.83, "range": "2.85 eV, 297% of their mean size (0.63 eV without RPBE)", "signs": "differ, but only by RPBE's"}, "clean": {"rev-vdW-DF2": -2.07, "r²SCAN+rVV10": -2.4, "optB88-vdW": -1.87, "RPBE": -0.24}}, "rise_of_the_top_from_the_clean_face_eV": {"rev-vdW-DF2": 1.47, "r²SCAN+rVV10": 1.37, "optB88-vdW": 1.48, "RPBE": 2.07, "range": "0.70 eV, 44% of their mean size (0.11 eV without RPBE)", "signs": "agree"}, "entrance": "PET-MAD pressed the molecule through the layer onto the slab and lifted it off in several ways, and DFT relaxed only the highest point of the lowest one or two, with the height of its centre held and springs that keep its bonds from stretching far, which can raise it. A point whose layer then moved by over 0.8 Å is passed over, so the easiest way in may be lower. It lay 4.8 Å from the slab, and at -0.19 eV against the free molecule in rev-vdW-DF2. So no clear barrier over the gas was seen, but the potential may hide one further in.", "rates": {"about": "By transition-state theory, at kT/h over the highest in free energy of the top and the two sides, with no tunnelling, diffusion or count of equivalent paths. Where two fragments meet, a constant is per site, and is to be multiplied by both coverages. The adsorbate's atoms vibrate harmonically on a rigid slab, with imaginary modes and those under 50 cm⁻¹ raised to that, which understates the entropy of what is loosely bound. They leave out the layer's own vibrations and the entropy of its arrangements. The products apart have no energy here, so no rise to them is counted.", "°C": [200, 300, 400], "forward": {"rev-vdW-DF2_zero_point_change_to_the_top_eV": -0.14, "rev-vdW-DF2_prefactor_over_the_top_at_300_°C_per_s": "1.1e+13", "log10_rate_constant_per_s": {"rev-vdW-DF2": [5.1, 6.6, 7.6], "r²SCAN+rVV10": [6.5, 7.7, 8.6], "optB88-vdW": [4.0, 5.6, 6.8], "RPBE": [4.4, 6.0, 7.1], "range": [2.5, 2.1, 1.8], "range_without_RPBE": [2.5, 2.1, 1.8]}}, "from_the_gas": {"about": "Of an ideal gas that is trapped at every collision, and then either leaves or takes this step, on 15 sites a nm². It assumes a free way to where the path begins, which may be a ready hole in the layer, so the real chance may be orders of magnitude lower.", "collisions_per_site_and_s_at_10_Pa": [6800.0, 6200.0, 5700.0], "log10_chance_per_collision_if_the_way_in_is_free": {"rev-vdW-DF2": [0.0, -0.1, -0.5], "r²SCAN+rVV10": [0.0, 0.0, 0.0], "optB88-vdW": [-0.7, -1.4, -1.9], "RPBE": [-24.2, -20.9, -18.5], "range": [24.2, 20.9, 18.5], "range_without_RPBE": [0.7, 1.4, 1.9]}}}, "in_rev-vdW-DF2": {"apart": {"Ni(CH2CHCH2)2*": "Ni to 2 Ni and 2 Si; C to 2 Ni; C to 1 Ni (×3); H to 1 Ni"}, "along_the_path": {"before": {"eV_against_the_top_on_the_structures_mesh": -0.91, "parting_C13–H14_Å": 1.1, "bonded": "Ni to 4 Ni and 1 Si; C to 1 Ni (×3)"}, "top": {"eV_against_the_top_on_the_structures_mesh": 0.0, "parting_C13–H14_Å": 1.52, "bonded": "Ni to 3 Ni and 1 Si; C to 1 Ni (×3); H to 1 Ni"}, "after": {"eV_against_the_top_on_the_structures_mesh": -0.27, "parting_C13–H14_Å": 2.21, "bonded": "Ni to 3 Ni and 1 Si; C to 1 Ni (×3); H to 2 Ni and 1 Si"}}, "at_the_top": {"bonds_to_the_slab_Å": {"Ni1–Si(s)": [2.3], "Ni1–Ni(s)": [2.54, 2.64, 2.75], "C2–Ni(s)": [1.99], "C10–Ni(s)": [2.04], "C13–Ni(s)": [1.93], "H14–Ni(s)": [1.59]}, "own_bonds_Å": {"Ni1–C5": 2.14, "C2–C5": 1.44, "Ni1–C7": 2.05, "C5–C7": 1.41, "Ni1–C13": 2.04, "C10–C13": 1.42, "Ni1–C15": 2.09, "C13–C15": 1.39}, "bader_charge_e": -0.45, "bader_charges_e": {"Ni1": 0.26, "C2": -0.18, "C5": -0.07, "C7": -0.14, "C10": -0.12, "C13": -0.29, "C15": -0.08}, "work_function_eV": {"the_layer_alone": 3.64, "with_it": 3.69}, "wavenumbers_cm-1": "828i 86 103 125 138 164 186 205 269 289 321 346 362 380 397 423 482 492 637 646 683 692 703 827 842 857 902 936 941 978 1002 1009 1050 1193 1229 1376 1379 1411 1431 1477 1514 1583 2899 3006 3010 3019 3031 3064 3109 3119 3132", "to_the_nearest_spectators_Å": ["H8–H(l) 1.92", "H3–H(l) 2.02", "H4–N(l) 2.07"], "structure_Å": "Ni1 0.00 0.00 1.05; C2 -2.83 -0.03 1.87; H3 -3.32 -0.91 2.28; H4 -3.51 0.82 1.73; C5 -1.56 0.26 2.49; H6 -1.22 -0.43 3.27; C7 -0.81 1.43 2.28; H8 -0.03 1.68 3.01; H9 -1.25 2.27 1.75; C10 -0.55 -2.74 1.96; H11 -0.41 -3.65 2.55; H12 -1.58 -2.36 1.93; C13 0.52 -1.82 1.79; H14 1.56 -2.17 0.75; C15 1.25 -0.86 2.49; H16 0.98 -0.64 3.52; H17 2.25 -0.56 2.17; Si(s) -0.26 -0.49 -1.19; Ni(s) 1.94 -0.85 -0.70; Ni(s) -0.73 1.69 -0.70; Ni(s) -2.38 -0.15 -0.07; Ni(s) 0.20 -2.63 0.07; H(l) 1.65 2.54 2.74; H(l) -5.25 -1.45 2.56; N(l) -4.88 2.36 1.89"}}, "notes": ["Ni(CH2CHCH2)2* is bound differently on the clean face (Ni to 3 Ni and 2 Si; C to 1 Ni (×4); C to 2 Ni; H to 1 Ni), so the two faces' values are of unlike states.", "The two faces' tops are bound in unlike ways, so their difference includes a change of path.", "In RPBE the reactant lies above the free molecule at this structure, so barriers and rates from that state mean little there."], "doubts": ["Some of these results are doubtful; see the notes after them."], "notes_on_the_results": {"doubts": ["In rev-vdW-DF2 1 of 7 starts of Ni(CH2CHCH2)2* didn't stay as they were. The lowest of those became Ni(CH2CHCH2)* + CH2CHCH2*, 0.28 eV above the given state, which may be short-lived."]}, "run_times": ["a search for a fragment's layers with the learned potential PET-MAD (144 atoms): 4,009 s on 16 vCPUs (AMD EPYC).", "anneals by molecular dynamics, and relaxations with a learned potential, and not DFT (99 atoms): 68 s on one shared H100.", "relaxations with a learned potential, and not DFT (99 atoms): 1 s on one shared H100.", "rev-vdW-DF2 relaxation of a slab in our DFT code, 5 runs (99 atoms): 47 to 226 s each on 16 vCPUs (AMD EPYC, Intel Xeon).", "rev-vdW-DF2 single point on a slab in our DFT code, with a search for lower electronic states, 3 runs (99 to 116 atoms): 27 to 433 s each on 16 vCPUs (AMD EPYC).", "a search for a fragment's poses with the learned potential PET-MAD (89 atoms): 1,311 s on 16 vCPUs (AMD EPYC).", "a search for a step's saddles with the learned potential PET-MAD, 3 runs (89 to 116 atoms): 428 to 1,434 s each on 16 vCPUs (AMD EPYC, Intel Xeon).", "a search for a fragment's poses among spectators with the learned potential PET-MAD (116 atoms): 1,983 s on 16 vCPUs (AMD EPYC).", "rev-vdW-DF2 search for a saddle and its ends in our DFT code, with the learned potential PET-MAD choosing the steps, 3 runs (116 atoms): 469 to 1,900 s each on 16 vCPUs (AMD EPYC, Intel Xeon).", "r²SCAN+rVV10 single point on a slab in our DFT code, with a search for lower electronic states, 2 runs (99 to 116 atoms): 137 to 277 s each on 16 vCPUs (AMD EPYC, Intel Xeon).", "optB88-vdW single point on a slab in our DFT code, with a search for lower electronic states, 2 runs (99 to 116 atoms): 55 to 164 s each on 16 vCPUs (AMD EPYC, Intel Xeon).", "RPBE single point on a slab in our DFT code, with a search for lower electronic states, 2 runs (99 to 116 atoms): 34 to 49 s each on 16 vCPUs (AMD EPYC).", "rev-vdW-DF2 force constants of an adsorbate by finite differences in our DFT code, 3 runs (116 atoms): 611 to 1,668 s each on 16 vCPUs (AMD EPYC, Intel Xeon)."]}